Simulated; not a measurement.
{"material": "Nb₂AlC on GaN(000-1)", "family": "contacts to nitride semiconductors", "design": {"semiconductor": "GaN", "face": "(000-1)", "contact": "Nb2AlC"}, "name": "Nb₂AlC on GaN(000-1)", "semiconductor": "GaN", "semiconductor_face": "(000-1)", "contact": "Nb2AlC", "contact_structure": "MAX phase", "contact_space_group": "P6_3/mmc", "spin": "none, so any magnetic order is left out", "terminating_element": null, "segregated_element": null, "method": "Periodic cells of alternating semiconductor and contact, each with two interfaces and its own orientation of the contact, which takes the strain. The learned potential PET-MAD chose each cell's endings and arrangement. Our DFT code then relaxed all but the semiconductor's middle in r²SCAN (PAW, 480 eV). A barrier joins r²SCAN's Fermi level to the bulk's HSE06 band edges through the electrostatic potential in that middle, with spin–orbit coupling in the valence edge. It is the named face's, and the interface energy is the mean of that face's and the opposite one's. The interface energy is against the bulk semiconductor and the strained contact, whose strain energy is the learned potential's, at the chemical potentials given, which are in the middle of any range that is left free, and against the pure element for any added atoms. That with no reservoir has each cell at the potentials that favour it least, of those that the two crystals allow. A relaxation has settled once its forces are under 0.12 eV/Å and the next step promises under 0.03 eV, or once they are under 0.35 eV/Å and two steps have gained under 0.03 eV.", "check_against_measurements": {"summary": "This method failed its comparison with measurements on such contacts. Against published electron barriers of 13 contacts on GaN and AlN, it was 1.16 eV off (root mean square), though studies of n-type and p-type layers differ by more than that among themselves. Within one study, the difference between two contacts was 1.00 eV off, which is worse than the 0.42 eV of predicting none. AlGaN₂, BN, most compounds and interface energies are unchecked. That comparison came before the search was made to favour stoichiometric faces, and a rerun of most of its cases was still worse than predicting none. The calculated gaps of GaN and AlN are 3.15 and 5.61 eV, against a measured 3.43 (Liu et al., MRS Proceedings) and 6.02 (Physical Review B 82, 075208, 2010). So these values are this method's, and aren't known to be a real contact's.", "properties": {}}, "notes": ["on this polar face the barrier is rough, as the potential's slope in the semiconductor's middle is followed in a straight line to the face", "every interface is clean and at 0 K; the search lets the outer 3 to 4 Å of each crystal mix, which for a reactive metal can take up most or all of the contact, as that may be only 11 Å thick", "the search is short and can miss the lowest arrangement, and the barriers have no image lowering or band bending", "the k-mesh is shifted to leave out the zone's centre, so states at a band's very edge aren't sampled; a negative barrier means that the Fermi level lies in the band, and its size is rough", "VASP supplied the band edges' small steps from the k-mesh to the true extrema, and the spin–orbit shift", "in choosing the cells, any more or less N than a stoichiometric face has was priced at whichever end of the semiconductor's range of chemical potentials favours it least", "the search could add or remove outer atoms, so the element that meets the contact needn't be the one that usually ends this face"], "caution": "Some of these results are doubtful; see the notes after them.", "electron_barrier_eV": 1.0, "hole_barrier_eV": 2.15, "hse06_band_gap_eV": 3.15, "interface_energy_J_per_m2": -0.76, "interface_energy_with_no_reservoir_J_per_m2": 1.55, "values_are": "means over the cells", "cells_without_a_result": 0, "barrier_standard_error_eV": 0.27, "barrier_standard_error_is": "from the 0.27 eV by which such a contact's cells usually scatter", "chemical_potentials_against_the_elements_eV": {"Ga": -0.65, "N": -0.65, "Nb": -0.42, "Al": -0.83, "C": -0.83}, "cells": [{"contact_face": "(0001)", "contact_strains_percent": [2.7, 2.7], "area_angstrom2": 26.4, "formula": "C6Al9Ga24N28Nb12", "electron_barrier_eV": 1.0, "hole_barrier_eV": 2.15, "interface_energy_J_per_m2": -0.76, "rough_electron_barrier_at_the_opposite_face_eV": 0.02, "k_mesh": [6, 6, 1], "largest_force_eV_per_angstrom": 0.027, "relaxation_settled": true, "thickest_mixed_layer_angstrom": 0.2, "contact_atoms": 27, "contact_atoms_over_3.6_angstrom_from_the_semiconductors": 17, "structure_from_the_learned_potential": {"lattice_angstrom": [[4.783, 2.761, 0.0], [-4.783, 2.761, 0.0], [1.587, 0.924, 36.848]], "species": ["Nb", "Nb", "Nb", "Al", "Al", "Al", "N", "N", "N", "Ga", "Ga", "Ga", "N", "N", "N", "Ga", "Ga", "Ga", "N", "N", "N", "Ga", "Ga", "Ga", "N", "N", "N", "Ga", "Ga", "Ga", "N", "N", "N", "Ga", "Ga", "Ga", "N", "N", "N", "Ga", "Ga", "Ga", "N", "N", "N", "Ga", "Ga", "Ga", "N", "N", "N", "Ga", "Ga", "Ga", "N", "N", "N", "Al", "Al", "Al", "N", "Nb", "Nb", "Nb", "C", "C", "C", "Nb", "Nb", "Nb", "Al", "Al", "Al", "Nb", "Nb", "Nb", "C", "C", "C"], "cartesian_positions_angstrom": [[-1.589, 0.921, -12.735], [1.599, 0.921, -12.735], [0.005, 3.682, -12.735], [-1.592, 2.76, -10.589], [1.596, 2.76, -10.589], [0.002, -0.001, -10.589], [-1.593, 0.92, -10.082], [1.595, 0.919, -10.082], [0.001, 3.681, -10.082], [-0.001, 3.678, -8.067], [-1.595, 0.917, -8.067], [1.594, 0.917, -8.067], [-0.001, -0.004, -7.482], [1.593, 2.758, -7.482], [-1.595, 2.758, -7.483], [-1.593, 2.76, -5.492], [0.002, -0.001, -5.492], [1.596, 2.76, -5.492], [-3.188, 3.68, -4.893], [3.189, 3.68, -4.893], [0.001, 3.68, -4.893], [-3.188, 3.682, -2.917], [3.188, 3.682, -2.917], [0.0, 3.682, -2.917], [-1.594, 2.761, -2.277], [0.0, 0.0, -2.277], [1.594, 2.761, -2.277], [-1.594, 2.761, -0.32], [0.0, 0.0, -0.32], [1.594, 2.761, -0.32], [-3.188, 3.682, 0.32], [3.188, 3.682, 0.32], [0.0, 3.682, 0.32], [-3.188, 3.682, 2.277], [3.188, 3.682, 2.277], [0.0, 3.682, 2.277], [-1.594, 2.761, 2.917], [0.0, 0.0, 2.917], [1.594, 2.761, 2.917], [-1.593, 2.764, 4.866], [0.001, 0.003, 4.866], [1.595, 2.764, 4.866], [-3.188, 3.684, 5.511], [3.188, 3.683, 5.511], [-0.0, 3.685, 5.51], [-0.0, 3.688, 7.456], [3.187, 3.684, 7.456], [-3.186, 3.685, 7.456], [-1.59, 2.761, 8.104], [0.0, 0.009, 8.104], [1.589, 2.762, 8.104], [-1.577, 2.758, 10.042], [0.0, 0.024, 10.043], [1.578, 2.758, 10.043], [-3.154, 3.666, 10.7], [3.154, 3.668, 10.7], [-0.001, 3.727, 10.701], [3.176, 3.685, 12.586], [-3.172, 3.681, 12.586], [-0.0, 3.705, 12.589], [0.003, 1.847, 12.837], [-1.59, 4.607, 14.845], [-3.185, 1.846, 14.845], [0.003, 1.845, 14.87], [1.596, 2.764, 16.074], [-1.59, 2.764, 16.074], [-4.78, 2.767, 16.074], [-3.174, 3.679, 17.289], [-1.601, 0.917, 17.289], [0.004, 3.696, 17.288], [-0.002, 1.844, 19.487], [-3.191, 1.844, 19.492], [3.186, 1.844, 19.492], [1.593, 0.925, 21.698], [-1.595, 0.925, 21.698], [-0.001, 3.686, 21.698], [1.592, 2.765, 22.884], [-1.596, 2.765, 22.884], [-0.002, 0.004, 22.884]]}, "structure_relaxed_in_r2scan": {"lattice_angstrom": [[4.783, 2.761, 0.0], [-4.783, 2.761, 0.0], [1.594, 0.922, 36.993]], "species": ["Nb", "Nb", "Nb", "Al", "Al", "Al", "N", "N", "N", "Ga", "Ga", "Ga", "N", "N", "N", "Ga", "Ga", "Ga", "N", "N", "N", "Ga", "Ga", "Ga", "N", "N", "N", "Ga", "Ga", "Ga", "N", "N", "N", "Ga", "Ga", "Ga", "N", "N", "N", "Ga", "Ga", "Ga", "N", "N", "N", "Ga", "Ga", "Ga", "N", "N", "N", "Ga", "Ga", "Ga", "N", "N", "N", "Al", "Al", "Al", "N", "Nb", "Nb", "Nb", "C", "C", "C", "Nb", "Nb", "Nb", "Al", "Al", "Al", "Nb", "Nb", "Nb", "C", "C", "C"], "cartesian_positions_angstrom": [[-1.594, 0.924, -12.932], [1.595, 0.924, -12.932], [-0.0, 3.685, -12.932], [-1.594, 2.763, -10.652], [1.595, 2.763, -10.652], [-0.0, 0.002, -10.652], [-1.594, 0.922, -10.068], [1.594, 0.921, -10.069], [0.0, 3.683, -10.069], [0.0, 3.682, -8.102], [-1.594, 0.92, -8.101], [1.594, 0.92, -8.102], [-0.0, -0.0, -7.469], [1.594, 2.761, -7.469], [-1.594, 2.761, -7.469], [-1.594, 2.761, -5.508], [0.0, -0.0, -5.508], [1.594, 2.761, -5.508], [-3.188, 3.682, -4.876], [3.188, 3.682, -4.876], [-0.0, 3.682, -4.876], [-3.188, 3.682, -2.917], [3.188, 3.682, -2.917], [0.0, 3.682, -2.917], [-1.594, 2.761, -2.277], [0.0, 0.0, -2.277], [1.594, 2.761, -2.277], [-1.594, 2.761, -0.32], [0.0, 0.0, -0.32], [1.594, 2.761, -0.32], [-3.188, 3.682, 0.32], [3.188, 3.682, 0.32], [0.0, 3.682, 0.32], [-3.188, 3.682, 2.277], [3.188, 3.682, 2.277], [0.0, 3.682, 2.277], [-1.594, 2.761, 2.917], [0.0, 0.0, 2.917], [1.594, 2.761, 2.917], [-1.594, 2.762, 4.874], [0.0, 0.001, 4.874], [1.594, 2.762, 4.874], [-3.188, 3.682, 5.504], [3.188, 3.682, 5.504], [0.0, 3.683, 5.504], [0.0, 3.685, 7.462], [3.187, 3.682, 7.462], [-3.187, 3.682, 7.462], [-1.59, 2.76, 8.092], [0.0, 0.006, 8.092], [1.59, 2.76, 8.092], [-1.581, 2.755, 10.049], [0.0, 0.018, 10.05], [1.581, 2.755, 10.049], [-3.159, 3.667, 10.688], [3.16, 3.667, 10.688], [0.0, 3.717, 10.688], [3.169, 3.675, 12.598], [-3.169, 3.675, 12.598], [0.0, 3.701, 12.598], [0.0, 1.841, 12.824], [-1.595, 4.602, 14.837], [-3.187, 1.841, 14.837], [0.0, 1.84, 14.849], [1.598, 2.766, 16.042], [-1.598, 2.766, 16.042], [-4.782, 2.756, 16.042], [-3.184, 3.68, 17.262], [-1.598, 0.919, 17.262], [0.0, 3.688, 17.254], [0.0, 1.842, 19.47], [-3.188, 1.836, 19.475], [3.188, 1.836, 19.475], [1.593, 0.917, 21.675], [-1.593, 0.917, 21.675], [0.0, 3.677, 21.673], [1.595, 2.762, 22.863], [-1.595, 2.762, 22.863], [0.0, -0.001, 22.864]]}}], "notes_on_the_results": {"notes": ["in cell 1 the two interfaces together hold much more N than the semiconductor's formula gives, as the search could add and remove atoms; a real contact with less N to draw on could have another barrier", "a negative interface energy may mean that the two crystals gain by reacting, or may come from where a free chemical potential was put in its range. The barrier is that of the arrangements found, and another search could give a different one", "the search could add or remove atoms at the chemical potentials given, as if from a reservoir, and the interface energy includes what that gained; had the two crystals been their only source, with pure elements left over, the same cells would give 1.55 J/m², or less if those elements reacted in turn"]}, "run_times": ["structure search with the learned potential PET-MAD, 2 runs (79 to 200 atoms): 753 to 1,170 s each on 16 vCPUs (AMD EPYC).", "r²SCAN relaxation in our DFT code (79 atoms): 195 s on 16 vCPUs (AMD EPYC).", "r²SCAN single point in our DFT code (79 atoms): 146 s on 16 vCPUs (AMD EPYC)."]}